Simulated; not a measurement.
{"formula": "SrZn3", "space_group": "Pnma", "property": "plasma frequency and Fermi velocity", "method": {"name": "r²SCAN", "program": "The DFT code and BoltzTraP2 26.3.1", "known_error": "In our tests on 28 metals, its plasma frequencies missed the measured ones by 13% in the median and were mostly too high, most of all in the magnets Fe and FeSn, at 1.7 and 2.6 times the measured."}, "notes": ["BoltzTraP2 interpolated the bands from 4914 irreducible k-points. The sums over the Fermi surface are at 300 K, without spin–orbit coupling. The plasma frequency is Drude's, unscreened. All electrons are taken to have one mean free path λ, which isn't calculated. Correlations that make electrons heavier are left out."], "structure": {"cell": {"a": 7.239, "b": 4.468, "c": 10.813}, "sites": [["Sr", "4c", 0.169, 0.25, 0.127], ["Zn", "4c", 0.1656, 0.25, 0.8159], ["Zn", "4c", 0.2046, 0.25, 0.4212], ["Zn", "4c", 0.494, 0.25, 0.8929]], "relaxed_in": "r²SCAN", "starting_structure": "a calculated one from the Alexandria database"}, "values": {"plasma_frequency_eV": 3.62, "rms_fermi_velocity_1e5_m_per_s": 4.71, "resistivity_times_mean_free_path_1e-16_ohm_m2": 19.6, "lowest_plasma_frequency_eV": 3.34, "highest_plasma_frequency_eV": 3.82, "resistivity_times_mean_free_path_along_best_axis_1e-16_ohm_m2": 17.9, "resistivity_times_mean_free_path_along_worst_axis_1e-16_ohm_m2": 22.7}, "ground_state": {"method": "r²SCAN", "program": "dft", "energy_above_hull_meV_per_atom": 29, "magnetic_order": "none"}, "notes_on_the_results": {"notes": ["The plasma frequency is 3.82 eV along b, 3.69 along a and 3.34 along c, with a root mean square of 3.62. On their own k-mesh, these sums have 0.49 states per eV and atom at the Fermi level.", "The resistivity times λ is 17.9 × 10⁻¹⁶ Ω m² along a, 18.9 along b and 22.7 along c, with a harmonic mean of 19.6.", "The remaining notes are on the crystal's structure and ground state.", "Another structure of this formula, one built by analogy with a form of SrHg₃, in space group Pmmn, lies 15 meV per atom below the crystal."]}, "run_times": {"this_property": ["r²SCAN single point with band energies, 13 runs (16 atoms, 126 k-points): from 17 s (bands at 48 k-points) to 2.1 min (bands at 1,638 k-points) on 16 vCPUs, summing to 14 min.", "BoltzTraP2, band interpolation and Boltzmann transport, 5 runs (16 atoms): from 3 s (9 bands, 48 irreducible k-points) to 19 s (10 bands, 1,806 irreducible k-points) on 4 vCPUs (Intel Xeon), summing to 38 s.", "BoltzTraP2, band interpolation and Boltzmann transport (16 atoms, 10 bands, 4,914 irreducible k-points): 1.7 min on 32 vCPUs (AMD EPYC).", "Together these used 4.6 vCPU-hours."]}}